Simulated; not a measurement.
{"formula": "Sr2CuS3", "space_group": "Immm", "property": "optical response and colour of a metal", "method": {"name": "r²SCAN", "program": "dft", "known_error": "In our tests on 21 metals, its reflectance near 633 nm missed the measured one by 4 percentage points in the median, but by 19 to 28 in copper, TiN and AuAl₂, and in an earlier test by 38 in VN."}, "notes": ["The spectrum is that of independent particles, without local fields or spin–orbit coupling. The free electrons' damping isn't calculated, but taken as 0.1 eV. The transitions between bands are smeared by 0.1 eV, and their lifetimes, which would smooth peaks and dips, are left out.", "A reflectance is a flat surface's at normal incidence, and the colour is that of its mirror reflection in daylight. They and ε are means over polarisations. The film is free-standing and has that mean ε, and the sunlight is AM1.5G. The sphere is far smaller than the wavelength, and a value for a range is a mean over photon energy. The dip is the lowest clear local minimum from 390 to 750 nm, and its place is only rough.", "The lowest plasmon is taken as the first energy at which ε₁ rises through zero with an ε₂ under 2, or under 5 if that zero is sharp. The strongest peak of energy loss can lie far higher."], "caution": "Some of these results are doubtful; see the notes after them.", "structure": {"cell": {"a": 4.067, "b": 4.665, "c": 14.943}, "sites": [["Sr", "4i", 0, 0, 0.354], ["Cu", "2a", 0, 0, 0], ["S", "2d", 0.5, 0, 0.5], ["S", "4i", 0, 0, 0.154]], "relaxed_in": "r²SCAN", "starting_structure": "a calculated one from the Open Quantum Materials Database"}, "values": {"unscreened_plasma_energy_of_free_electrons_eV": 2.44, "least_unscreened_plasma_energy_over_polarisations_eV": 0.32, "polarisation_of_plasmon_and_onset": "along b", "lowest_plasmon_eV": 1.73, "interband_onset_eV": 0.99, "width_of_clear_window_above_plasmon_eV": 0.61, "reflectance_percent": {"450 nm": 19, "550 nm": 17, "633 nm": 14, "650 nm": 14}, "permittivity_at_633_nm": {"ε1": 5.2, "ε2": 0.73}, "dip_in_reflectance": {"wavelength_nm": 670, "reflectance_percent": 14}, "interband_ε2": {"0.5 eV": 0.0, "0.75 eV": 0.02, "1 eV": 0.46, "1.25 eV": 0.45, "1.5 eV": 0.36, "2 eV": 0.74, "3 eV": 2.4, "5 eV": 5.0}, "colour_CIELAB": {"L*": 48, "a*": -2, "b*": -5, "C*": 5}, "sunlight_absorbed_by_an_opaque_piece_percent": 73, "daylight_through_a_10_nm_film_percent": 82, "width_of_hyperbolic_range_eV": 1.36, "absorption_of_a_small_sphere_in_water_um2_per_um3": {"400 to 700 nm": 4.4, "700 to 1350 nm": 12}, "mean_interband_ε2_from_800_to_2500_nm": 0.28}, "ground_state": {"method": "r²SCAN", "program": "dft", "energy_above_hull_meV_per_atom": 83, "magnetic_order": "none"}, "notes_on_the_results": {"notes": ["The free electrons' plasma energy is 2.44 eV (0.3 along a, 4.1 along b and 0.8 along c). The plasmon is given for light polarised along b, where the crystal conducts best. With the transitions between bands, the lowest plasmon lies at 1.73 eV, where that polarisation's ε₁ rises through zero and ε₂, with the free electrons' part, is 0.54. By axis, the lowest plasmons are: none under 8 eV (a zero at 0.11 eV is too damped) along a, 1.73 eV along b and 4.03 eV (a zero at 0.29 eV is too damped) along c.", "Up to 8 eV, the mean ε₂ of the transitions between bands has local peaks of 0.55 at 1.1 eV, 4.2 at 3.7 eV and 7.0 at 7.2 eV. For light polarised along b, the ε₂ of the transitions between bands first reaches 1 at 0.99 eV. It stays under 1 from the plasmon up to 2.34 eV, which is a clear window of 0.61 eV.", "At 633 nm, by axis, ε is 5.0 + 0.19i along a, 1.7 + 0.65i along b and 9.1 + 1.4i along c. Depending on the polarisation, it reflects 15% along a, 3% along b and 25% along c, a contrast of 23 points by the unrounded values.", "Between 0.5 and 5 eV, a small sphere of it in water absorbs with its most prominent peak at 1.41 eV, where its cross-section for each volume is 44 μm² per μm³ and ε is −3.4 + 1.1i for the polarisation that absorbs most. The sphere's plasmon needs ε₁ near −3.5 and a small ε₂.", "From 0.3 eV, the lowest energy that is looked at, to 1.66 eV the crystal is hyperbolic: ε₁ is negative for one polarisation and positive for another, and in both larger in size than ε₂. The loss matters least at 0.76 eV, where ε is 4.6 + 0.02i along a, −23 + 3.9i along b and 6.2 + 0.19i along c. Its upper end is set by the negative ε₁, and just beyond it ε is −0.54 + 0.57i along b.", "Its free electrons move almost only along one direction. Such a metal often opens a gap by a Peierls distortion, which needs a larger cell or less symmetry than the relaxation allows."]}, "run_times": {"this_property": ["r²SCAN single point with independent-particle optics (6 atoms, 480 k-points, 240-point k-mesh for the optics, 80 bands, k·p interpolation between the k-points): 27 s on 4 vCPUs (AMD EPYC)."]}}